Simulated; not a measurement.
{"formula": "LuNi2B2", "space_group": "C2/c", "property": "relaxed structure and formation energy", "method": {"name": "r²SCAN", "program": "dft", "known_error": "On alloys and other crystals with few anions or none in our tests, it missed measured formation enthalpies by 0.05 eV per atom and volumes by 1.5% on average. Its competing phases and elements may have used any of our builds. Put on one zero, their energies agreed within 0.13 meV per atom in nine of ten, but about one magnetic run in fifty ended in another state."}, "notes": ["A learned potential took the relaxation's first steps, and DFT finished it. No distortion of lower symmetry was looked for, except any that an order of spins or orbitals brings, so the crystal may be unstable against one.", "The hull is built from a list of measured and predicted phases of these elements, in the same method. Most of those were relaxed by a learned potential and then loosely by DFT, which in a few left the potential's cell as it was.", "In our tests the cohesive energies of 22 transition metals missed by 0.4 eV per atom on average, and a compound carries its elements' errors in proportion.", "The states at the Fermi level are averaged over about 0.1 eV.", "The formation energy is relative to hcp Lu (ferromagnetic in r²SCAN, unlike the real metal; the moments lower that metal by about 25 meV per Lu atom), ferromagnetic fcc Ni and α-rhombohedral B."], "caution": "Some of these results are doubtful; see the notes after them.", "structure": {"cell": {"a": 8.277, "b": 5.127, "c": 6.877, "beta": 127.6}, "sites": [["Lu", "4e", 0, 0.1336, 0.25], ["Ni", "8f", 0.1766, 0.3448, 0.7992], ["B", "8f", 0.1046, 0.4237, 0.0237]], "relaxed_in": "r²SCAN", "before_relaxation": {"source": "a calculated one, made by putting other elements into a structure from the Materials Project or the Crystallography Open Database and relaxing it with the learned potential PET-OMat", "space_group": "C2/c", "cell": {"a": 8.348, "b": 5.038, "c": 6.914, "beta": 126.89}, "sites": [["Lu", "4e", 0, 0.1267, 0.25], ["Ni", "8f", 0.1802, 0.3483, 0.7986], ["B", "8f", 0.0999, 0.4204, 0.0177]]}}, "values": {"formation_energy_eV_per_atom": -0.595, "energy_above_hull_meV_per_atom": 0, "cohesive_energy_eV_per_atom": 5.8, "band_gap_eV": 0.0, "states_at_fermi_level_per_eV_per_atom": 0.45, "unenhanced_sommerfeld_coefficient_mJ_per_K2_per_mol_of_atoms": 1.06, "density_g_per_cm3": 9.02, "volume_Å3_per_atom": 11.56, "magnetic_order": "none", "dimensions_of_bonding": 3, "is_polar": false, "nearest_neighbours_Å": {"B–B": 1.74, "Ni–B": 1.99, "Lu–B": 2.65}, "neighbours": {"Lu": "6 B (2 at 2.65, 2 at 2.73 and 2 at 2.84 Å), 10 Ni at 2.77 to 3.29 Å and 4 Lu (2 at 3.61 and 2 at 3.70 Å) [2 more B at 3.24 Å]", "Ni": "4 B (2 at 1.99, 1 at 2.01 and 1 at 2.05 Å), 2 Ni at 2.44 and 2.57 Å and 4 Lu (1 at 2.77, 1 at 2.90 and 2 at 2.97 Å)", "B": "1 B at 1.74 Å, 4 Ni (2 at 1.99, 1 at 2.01 and 1 at 2.05 Å) and 3 Lu (1 at 2.65, 1 at 2.73 and 1 at 2.84 Å)"}, "lowest_mixture_of_other_formulas": [{"formula": "Lu2Ni3B6", "space_group": "Cmmm", "share_of_atoms": 0.616, "formation_energy_eV_per_atom": -0.63, "structure_is_from": "the Materials Project"}, {"formula": "Lu3Ni7B2", "space_group": "P6_3/mmc", "share_of_atoms": 0.288, "formation_energy_eV_per_atom": -0.542, "structure_is_from": "the Materials Project"}, {"formula": "LuNi4B", "space_group": "P6/mmm", "share_of_atoms": 0.096, "formation_energy_eV_per_atom": -0.483, "structure_is_from": "the Materials Project"}], "energy_above_that_mixture_meV_per_atom": -4}, "notes_on_the_results": {"notes": ["Learned potentials relaxed some other structures of this formula and put them higher, and DFT didn't calculate them, so one may still be lower. The nearest is in space group I4/mmm, and is estimated to lie about 55 meV per atom higher.", "The relaxed crystal is itself among the listed phases, one built by analogy with a form of ErNi₂B₂.", "No lower state came from starting with parallel or opposed spins."]}, "run_times": {"relaxation_and_ground_state": ["r²SCAN single point, 3 runs (10 atoms): from 13 s (84 k-points, spin-polarised) to 21 s (294 k-points, light settings) on 4 vCPUs (Intel Xeon), summing to 51 s.", "r²SCAN single point, 9 runs: from 8 s (10 atoms, 294 k-points, spin-polarised, light settings) to 24 s (10 atoms, 720 k-points) on 16 vCPUs (Intel Xeon), summing to 2.5 min.", "r²SCAN relaxation (10 atoms, 384 k-points, 6 steps): 21 s on 16 vCPUs (Intel Xeon).", "r²SCAN single point with band energies (10 atoms, 384 k-points, bands at 467 k-points): 14 s on 16 vCPUs (Intel Xeon).", "Together these used 53 vCPU-minutes."]}}